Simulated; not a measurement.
{"formula": "NaAlMo2O8", "space_group": "C2/c", "property": "dielectric response", "method": {"name": "r²SCAN perturbation theory, at 0 K", "program": "dft", "known_error": "In our tests against measurements, in r²SCAN, electronic permittivities under 5, in transition metals' compounds, were typically 10% off (4 crystals), and static ones under 20 were 4% off (85, mostly measured at room temperature)."}, "notes": ["The indices and the reflectance, at normal incidence, hold well below the gap and above the vibrations, and the polarisability is by Clausius and Mossotti's relation. A single permittivity is a mean over directions, and the single index and the reflectance follow from the mean electronic permittivity. The principal indices are listed lowest first, and the birefringence is their spread.", "Tensors have x along a and y in the plane of a and b, and a Born tensor is that of the atom at its site's listed position, with a row for each direction of the field. An element's sites are numbered in the structure's order.", "The listed frequencies are harmonic, at Γ and transverse, with each degenerate set given once. Stability away from Γ wasn't calculated.", "The remaining notes are on the crystal's structure and ground state.", "In a wide-gap oxide of Ti, V, Nb, Ta, Mo or W, the gap in r²SCAN is typically 0 to 15% below the measured edge of absorption, by our tests."], "structure": {"cell": {"a": 9.636, "b": 5.238, "c": 13.313, "beta": 90.49}, "sites": [["Na", "4e", 0, 0.0755, 0.25], ["Al", "4a", 0, 0, 0], ["Mo", "8f", 0.1736, 0.4655, 0.6189], ["O", "8f", 0.0731, 0.1769, 0.6126], ["O", "8f", 0.0952, 0.3001, 0.0426], ["O", "8f", 0.1518, 0.0903, 0.4202], ["O", "8f", 0.171, 0.4172, 0.2396]], "relaxed_in": "r²SCAN", "starting_structure": "a measured one from the Crystallography Open Database"}, "values": {"static_permittivity": 7.64, "electronic_permittivity": 3.14, "ionic_permittivity": 4.5, "refractive_index": 1.77, "principal_refractive_indices": [1.752, 1.78, 1.783], "birefringence": 0.031, "reflectance_below_the_gap": 0.077, "electronic_polarisability_Å3_per_formula_unit": 16.7, "static_permittivity_tensor": [[8.53, 0, 1.23], [0, 7.71, 0], [1.23, 0, 6.66]], "electronic_permittivity_tensor": [[3.17, 0, 0.01], [0, 3.18, 0], [0.01, 0, 3.07]], "born_charges_e": [{"site": "Na", "mean": 1.19, "tensor": [[1.26, 0, 0], [0, 1.25, 0], [-0.12, 0, 1.05]]}, {"site": "Al", "mean": 4.21, "tensor": [[4.78, -0.21, 0.04], [0.27, 4.4, -1.01], [0.1, 0.78, 3.45]]}, {"site": "Mo", "mean": 3.98, "tensor": [[3.88, -0.21, -0.03], [-0.09, 4.02, -0.21], [0.06, 0.04, 4.04]]}, {"site": "O1", "mean": -1.81, "tensor": [[-1.66, -1.06, -0.22], [-1.02, -2.6, -0.45], [-0.28, -0.21, -1.16]]}, {"site": "O2", "mean": -1.72, "tensor": [[-1.44, -0.84, -0.6], [-0.86, -2.26, -0.87], [-0.59, -1.03, -1.46]]}, {"site": "O3", "mean": -1.86, "tensor": [[-3.19, 0.2, 0.85], [0.25, -1.05, -0.16], [0.81, 0.07, -1.34]]}, {"site": "O4", "mean": -1.29, "tensor": [[-0.6, 0, -0.03], [-0.02, -0.93, 0.67], [0.01, 0.79, -2.33]]}], "infrared_active_frequencies_cm-1": [41, 51, 57, 111, 151, 160, 167, 179, 184, 215, 226, 231, 280, 290, 303, 308, 337, 342, 355, 368, 378, 384, 393, 396, 472, 474, 511, 558, 811, 814, 864, 865, 895, 952, 985, 990], "permittivity_that_each_adds": [0.11, 0.49, 0.08, 0.51, 0.02, 0.05, 0.22, 0.07, 0.02, 0.01, 0.0, 0.04, 0.08, 0.03, 0.0, 0.03, 0.18, 0.05, 0.54, 0.0, 0.35, 0.0, 0.21, 0.13, 0.16, 0.07, 0.24, 0.01, 0.18, 0.12, 0.13, 0.13, 0.2, 0.01, 0.0, 0.01], "other_optical_frequencies_cm-1": [76, 76, 91, 99, 107, 119, 126, 131, 163, 175, 179, 190, 194, 237, 263, 338, 352, 356, 362, 383, 386, 392, 397, 423, 428, 775, 777, 818, 818, 950, 982, 987, 988], "highest_polar_longitudinal_frequency_cm-1": 1012}, "ground_state": {"method": "r²SCAN", "program": "dft", "energy_above_hull_meV_per_atom": 0, "magnetic_order": "none"}, "notes_on_the_results": {"notes": ["Of the 4.50 that the ions add to the mean permittivity, 0.54 comes from the vibration at 355 cm⁻¹ (kinetic energy 67% O, 22% Al and 10% Mo), 0.51 from that at 111 cm⁻¹ (83% Na and 12% O) and 0.49 from that at 51 cm⁻¹ (53% Mo and 34% O). The lowest vibration that adds 0.1 or more is at 41 cm⁻¹ (56% Mo and 35% O), and adds 0.11. The polar vibrations' mean frequency, weighted by what each adds and taken over inverse squares, is 114 cm⁻¹.", "The lowest optical vibration's kinetic energy is 56% Mo and 35% O, and the highest one's 93% O.", "The structure's symmetry forbids piezoelectricity."]}, "run_times": {"this_property": ["r²SCAN DFPT Γ-point phonons, permittivity and Born charges with their ground state (24 atoms, 30 k-points, further k-points of its own for the field's response): 43 s on 16 vCPUs (AMD EPYC)."]}}